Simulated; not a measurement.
{"formula": "Nd3FeO6", "space_group": "Cmc2_1", "property": "electronic permittivity and Born charges", "method": {"name": "HSE06 perturbation theory, with the ions held, on the structure from r²SCAN+U (U = 2.5 eV on Fe), in its magnetic order", "program": "our DFT code", "known_error": "In our tests of HSE06 on 15 magnetic insulators, beside four in which it gave no value or didn't finish, the electronic permittivity was typically 6% from the measured one, and no crystal's mean error was much over 10%, except in two compounds of Eu, whose values were 20 and 51% too high, but no tested crystal had 4f in the core."}, "notes": ["The indices and the reflectance, at normal incidence, hold well below the gap and above the vibrations, and the polarisability is by Clausius and Mossotti's relation. A single permittivity is a mean over directions, and the single index and the reflectance follow from the mean electronic permittivity. The principal indices are listed lowest first, and the birefringence is their spread.", "Tensors have x along a and y in the plane of a and b, and a Born tensor is that of the atom at its site's listed position, with a row for each direction of the field. An element's sites are numbered in the structure's order.", "The structure's stability wasn't tested in HSE06.", "The remaining notes are on the crystal's structure and ground state.", "Nd is calculated as trivalent, with its 4f electrons held in the core, so their moment and levels are left out. Its PAW file is pslibrary's, regenerated with an added f projector that was set by agreement with VASP.", "In our tests on oxides, the gap in r²SCAN with a U missed measured ones by 0.5 eV on average, and was about as often too wide as too narrow.", "r²SCAN+U can choose the wrong magnetic order, or give one to a crystal that really has none."], "caution": "Some of these results are doubtful; see the notes after them.", "values": {"electronic_permittivity": 4.02, "refractive_index": 2.01, "principal_refractive_indices": [1.992, 1.992, 2.032], "birefringence": 0.04, "reflectance_below_the_gap": 0.112, "electronic_polarisability_Å3_per_formula_unit": 18.0, "electronic_permittivity_tensor": [[3.97, 0, 0], [0, 3.97, 0], [0, 0, 4.13]], "born_charges_e": [{"site": "Nd1", "mean": 3.85, "tensor": [[3.61, 0, 0], [0, 3.89, -0.22], [0, -0.08, 4.05]]}, {"site": "Nd2", "mean": 3.98, "tensor": [[4.12, 0.37, 0.32], [0.22, 3.89, -0.04], [0.07, -0.06, 3.94]]}, {"site": "Fe", "mean": 2.69, "tensor": [[2.36, 0, 0], [0, 2.51, -0.05], [0, 0.08, 3.2]]}, {"site": "O1", "mean": -2.47, "tensor": [[-1.99, 0, 0], [0, -2.16, -0.06], [0, -0.1, -3.26]]}, {"site": "O2", "mean": -2.27, "tensor": [[-2.1, 0, 0], [0, -2.72, -0.02], [0, -0.02, -1.98]]}, {"site": "O3", "mean": -2.32, "tensor": [[-2.4, 0.43, -0.14], [0.5, -2.4, -0.14], [-0.05, -0.13, -2.16]]}, {"site": "O4", "mean": -2.56, "tensor": [[-2.66, -0.11, -0.17], [-0.05, -2.25, -0.14], [-0.1, -0.15, -2.78]]}]}, "structure": {"cell": {"a": 9.221, "b": 11.562, "c": 5.634}, "sites": [["Nd", "4a", 0, 0.104, 0], ["Nd", "8b", 0.1926, 0.394, 0.0438], ["Fe", "4a", 0, 0.3082, 0.5759], ["O", "4a", 0, 0.2842, 0.2442], ["O", "4a", 0, 0.4586, 0.7152], ["O", "8b", 0.1544, 0.2393, 0.7469], ["O", "8b", 0.1598, 0.0132, 0.2731]], "relaxed_in": "r²SCAN+U (U = 2.5 eV on Fe)", "starting_structure": "a calculated one from the Materials Project"}, "ground_state": {"method": "r²SCAN+U", "program": "our DFT code", "energy_above_hull_meV_per_atom": 9, "magnetic_order_without_4f_moments": "ferromagnetic"}, "notes_on_the_results": {"notes": ["The field's k-mesh was a little too coarse. So HSE06's response is corrected by half of the change that PBEsol+U shows from that mesh to a converged one, since HSE06's electronic permittivity changed by about that share in our tests. Uncorrected, the mean electronic permittivity is 3.96."]}, "run_times": {"this_property": ["Our DFT code, HSE06 single point (20 atoms, 8 k-points, spin-polarised): 1.8 min on 16 vCPUs (AMD EPYC).", "Our DFT code, HSE06 DFPT permittivity and Born charges with their ground state (20 atoms, 8 k-points, spin-polarised): 16 min on 16 vCPUs (AMD EPYC).", "Our DFT code, PBEsol+U single point, 2 runs (20 atoms, spin-polarised): 29 s (36 k-points) and 61 s (120 k-points) on 4 vCPUs.", "Our DFT code, PBEsol+U single point with band energies, 2 runs (20 atoms, 120 k-points, spin-polarised): 31 s (bands at 22 k-points) and 35 s (bands at 57 k-points) on 16 vCPUs (AMD EPYC).", "Our DFT code, PBEsol+U DFPT permittivity and Born charges with their ground state (20 atoms, 8 k-points, spin-polarised): 2.4 min on 4 vCPUs (AMD EPYC).", "Our DFT code, PBEsol+U DFPT permittivity and Born charges with their ground state (20 atoms, 54 k-points, spin-polarised): 4.2 min on 16 vCPUs (AMD EPYC).", "Together these used 6.5 vCPU-hours."]}}